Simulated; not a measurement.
{"formula": "NaAcH2F6", "space_group": "C2/c", "property": "Bader charges", "method": {"name": "r²SCAN, with Bader's analysis of the density", "program": "our DFT code", "known_error": "In our tests on over 100 crystals, our DFT code's and VASP's mean charges of an element differed by 0.01 e in the median, and by about 0.3 e at most, in perchlorates, where our DFT code's match a calculation with all the electrons."}, "notes": ["A Bader charge is not an oxidation state: in a salt it's usually smaller, and in an alloy it also counts how the atoms share the space.", "Our own script averages the atoms' charges, and gives any maximum of the density on a bond between two like atoms of a non-metal or metalloid to those atoms.", "The values leave out spin–orbit coupling.", "The remaining notes are on the crystal's structure and ground state.", "The gap of a halide in r²SCAN is typically 25 to 35% too narrow, by our tests."], "values": {"mean_charges_e": {"Na": 0.92, "Ac": 2.51, "H": 0.74, "F": -0.82}, "mean_basin_volumes_Å3": {"Na": 9.5, "Ac": 20.3, "H": 0.9, "F": 15.5}}, "structure": {"cell": {"a": 8.26, "b": 9.285, "c": 7.454, "beta": 119.43}, "sites": [["Na", "4e", 0, 0.1936, 0.25], ["Ac", "4e", 0, 0.6071, 0.25], ["H", "8f", 0.1774, 0.0617, 0.7399], ["F", "8f", 0.0826, 0.3815, 0.4644], ["F", "8f", 0.161, 0.0377, 0.1568], ["F", "8f", 0.2084, 0.169, 0.8391]], "relaxed_in": "r²SCAN", "starting_structure": "a calculated one from the Alexandria database"}, "ground_state": {"method": "r²SCAN", "program": "our DFT code", "energy_above_hull_meV_per_atom": 66, "magnetic_order": "none"}, "run_times": {"this_property": ["Our DFT code, r²SCAN single point with Bader charges (20 atoms, 160 k-points): 15 s on 16 vCPUs (Intel Xeon)."]}}